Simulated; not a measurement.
{"formula": "Sr2Pt(OH)8", "space_group": "P2_1/c", "property": "point defect", "of": {"defect": "O vacancy", "site_is_one_of": [["O", "4e", 0.0173, 0.1691, 0.8747], ["O", "4e", 0.118, 0.5616, 0.2478], ["O", "4e", 0.3471, 0.0263, 0.2354], ["O", "4e", 0.4423, 0.7298, 0.4725]]}, "method": {"name": "HSE06 supercell at one k-point, with the atoms held where r²SCAN left them after a search in PBEsol, and corrected for its size", "program": "VASP 6.6.1, with our DFT code for the band gap and the permittivities, and pydefect 0.10.1 for the correction", "known_error": "Seven anion vacancies' levels were 0.5 eV from measured ones on average."}, "notes": ["Only the nearest neighbours are listed, so longer bonds may be left out.", "In such a compound of Pt, HSE06's gap may be too wide as well as too narrow, and the levels' depths err with it.", "The remaining notes are on the crystal's structure and ground state.", "In our tests on compounds of Rh, Ir, Pd, Pt or Au with oxygen or a halogen, the gap in r²SCAN was typically 30 to 50% narrower than HSE06's, which may itself be too wide."], "caution": "Some of these results are doubtful; see the notes after them.", "values": {"host_band_gap_eV": 4.57, "stable_charges": [0], "further_charges_may_be_stable": true, "transition_levels": []}, "structure": {"cell": {"a": 5.973, "b": 11.013, "c": 5.987, "beta": 113.07}, "sites": [["Sr", "4e", 0.2726, 0.1277, 0.6049], ["Pt", "2a", 0, 0, 0], ["O", "4e", 0.0173, 0.1691, 0.8747], ["O", "4e", 0.118, 0.5616, 0.2478], ["O", "4e", 0.3471, 0.0263, 0.2354], ["O", "4e", 0.4423, 0.7298, 0.4725], ["H", "4e", 0.1471, 0.6924, 0.734], ["H", "4e", 0.2398, 0.6253, 0.3354], ["H", "4e", 0.3643, 0.7396, 0.0751], ["H", "4e", 0.4106, 0.0872, 0.1586]], "relaxed_in": "r²SCAN", "starting_structure": "a calculated one from the Materials Project"}, "ground_state": {"method": "r²SCAN", "program": "our DFT code", "energy_above_hull_meV_per_atom": 0, "magnetic_order": "none"}, "notes_on_the_results": {"notes": ["Charges from +2 to 0 were calculated, in a supercell of 114 atoms whose images lie 10.0 Å apart. There, at one mean-value k-point, away from Γ, VASP relaxed six defect structures with PBEsol, and then, with r²SCAN, the best at each charge that the defect held. A relaxation stops, often at its first step in the second functional, once it is predicted to gain under 4 meV more in the first or 8 meV in the second, and that gain is counted. One that runs out of steps may have up to 50 meV left. The size correction (after Kumagai and Oba) uses a static permittivity of 6.8 to 9.0 by axis. Of the four sites that O has, only three were calculated.", "VASP then ran HSE06 on one of the defect's structures and on the perfect cell, with the atoms held. Those are the states that were stable in r²SCAN or might become so, and the hybrid hasn't tested any other charge. The valence-band top is the perfect cell's highest level, moved by r²SCAN's step from its k-point to the true top, and the gap of 4.6 eV is HSE06's by our DFT code. These values leave out spin–orbit coupling, which narrows the ground state's gap by 0.02 eV.", "The defect is neutral at every Fermi level, with no level found in the gap. No positive state was found to be stable in the gap. No negative state was found to be stable in the gap.", "Counting from the valence-band top, the study from r²SCAN's energies, in the same gap, has no level in the gap.", "At a charge of 0, one H atom nearby moves 1.3 Å, into the empty site, and then has 1 H at 1.47 Å.", "At a charge of 0, HSE06 leaves a force of 1.0 eV/Å, net of any in the perfect cell, on an atom, so that state might gain up to some tenths of an eV by relaxing.", "It didn't settle on every site, so a lower one may have been missed. No run was made at a negative charge, since the search stops where PBEsol shows no level of the defect's own for more electrons, so such a state isn't ruled out."]}, "run_times": {"this_property": ["Our DFT code, r²SCAN single point (38 atoms, 24 k-points): 15 s on 4 vCPUs (Intel Xeon).", "Our DFT code, HSE06 single point with band energies (38 atoms, 18 k-points, bands at 4 k-points): 2.6 min on 16 vCPUs (Intel Xeon).", "Our DFT code, r²SCAN single point with band energies (38 atoms, 60 k-points, bands at 4 k-points): 21 s on 16 vCPUs (Intel Xeon).", "Our DFT code, r²SCAN DFPT Γ-point phonons, permittivity and Born charges with their ground state (38 atoms, 24 k-points, further k-points of its own for the field's response): 82 s on 16 vCPUs (Intel Xeon).", "pydefect, finite-size charge corrections, 3 runs: 2 to 3 s each on 4 vCPUs (AMD EPYC), summing to 8 s.", "Its runs, timed or not, include those on the perfect crystal, and the semilocal search for the defect's structures."]}}